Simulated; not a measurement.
{"formula": "FeInVF6", "space_group": "C2", "property": "lattice thermal conductivity", "of": {"temperature_K": 300}, "method": {"name": "harmonic phonons by finite displacements in r²SCAN+U", "program": "Our DFT code for the forces and phonopy 4.13 for the interpolation, with our own scripts for the force constants and sums", "known_error": "In our tests of r²SCAN, 11 of 136 crystals with a measured structure had an imaginary mode, and in 7 crystals whose lowest mode was at 20i to 73i cm⁻¹, VASP's lay within 9 cm⁻¹ of it."}, "notes": ["Wavevectors q are in the reciprocal axes of the conventional cell. After ≡ comes the shortest equivalent one.", "The remaining notes are on the crystal's structure and ground state.", "In our tests on five chlorides and bromides, the gap in r²SCAN with a U was up to 1.5 eV too narrow. We have tested no fluoride, whose gap may be several eV too narrow.", "r²SCAN+U can choose the wrong magnetic order, or give one to a crystal that really has none."], "values": {"conductivity_W_per_m_K": null}, "structure": {"cell": {"a": 5.362, "b": 9.539, "c": 5.838, "beta": 90.71}, "sites": [["Fe", "2a", 0, 0, 0], ["In", "2b", 0, 0.3372, 0.5], ["V", "2a", 0, 0.6722, 0], ["F", "4c", 0.1288, 0.825, 0.8159], ["F", "4c", 0.1807, 0.5278, 0.8192], ["F", "4c", 0.2087, 0.1491, 0.8087]], "relaxed_in": "r²SCAN+U (U = 2.5 eV on Fe and 1 eV on V)", "starting_structure": "a calculated one from the Alexandria database"}, "ground_state": {"method": "r²SCAN+U", "program": "our DFT code", "energy_above_hull_meV_per_atom": 59, "magnetic_order": "antiferromagnetic"}, "notes_on_the_results": {"notes": ["No conductivity was calculated, since the Boltzmann equation needs every phonon to be real.", "There are imaginary modes at 6 of the 6 wavevectors that were calculated. The lowest calculated mode is 145i cm⁻¹ at the zone-boundary point q = (1, 0, 0) ≡ (0, 1, 0). It has 66% of its kinetic energy on F, 17% on Fe and 12% on In. F moves furthest. So the crystal would distort at 0 K, unless zero-point motion prevents it. Heat can make such a structure stable, which harmonic phonons can't show."]}, "run_times": {"this_property": ["Our DFT code, r²SCAN+U single point, 131 runs (spin-polarised): from 19 s (18 atoms, 96 k-points) to 2.9 min (36 atoms, 48 k-points) on 16 vCPUs, summing to 3.3 h.", "Our DFT code, PBEsol+U single point, 4 runs (18 atoms, spin-polarised): from 11 s (24 k-points, light settings) to 35 s (36 k-points) on 4 vCPUs (AMD EPYC), summing to 77 s.", "Our DFT code, PBEsol+U search for the lowest filling of the orbitals, 2 runs (18 atoms, 12 k-points, spin-polarised, light settings): 11 to 88 s each on 4 vCPUs (AMD EPYC).", "Our DFT code, PBEsol+U relaxation, 2 runs (18 atoms, spin-polarised): 22 s (147 k-points, 2 steps) and 25 s (36 k-points, 10 steps) on 16 vCPUs (AMD EPYC).", "Our DFT code, PBEsol+U single point with band energies, 2 runs (18 atoms, 147 k-points, spin-polarised): 14 s (bands at 20 k-points) and 29 s (bands at 80 k-points) on 16 vCPUs (AMD EPYC).", "Our DFT code, PBEsol+U DFPT permittivity and Born charges with their ground state (18 atoms, 45 k-points, 96-point k-mesh for the field's response in a reduced basis, spin-polarised): 4.2 min on 16 vCPUs (AMD EPYC).", "phonopy, phonon spectrum and thermal properties from given force constants (9 atoms): 4 s on 4 vCPUs (AMD EPYC).", "phonopy, phonon density of states from given force constants (9 atoms): 2 s on 4 vCPUs (AMD EPYC).", "Together these used 55 vCPU-hours."]}}